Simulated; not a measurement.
{"formula": "Zn2Ga", "space_group": "I4/mmm", "property": "orbital make-up of the electronic states", "method": {"name": "r²SCAN, with Löwdin's projections of the states", "program": "our DFT code", "known_error": "In our tests on 61 crystals, our DFT code and VASP agreed within 0.05 eV on a centre and 1 point on a share nine times in ten, but another choice of orbitals often changes a share by 10 to 60% of itself, and typically moves a centre by 0.1 eV, or by 0.3 for an early metal's d and 0.7 for a metal's p."}, "notes": ["Our DFT code projects the states on free atoms' orbitals, made orthogonal by Löwdin's method, and our own script averages over energy, so counts and shares are approximate.", "A shell's centre is the mean energy of the middle 80% of its filled states, over all its element's atoms, and its marks are the means around their 10% and 90% points. Its count includes its share of the bonds, so a formally empty shell has one too.", "In our tests against measurement (in arXiv:1505.05245 and arXiv:2007.11150), r²SCAN put the d states of Zn and Cd 1.6 to 3.2 eV too high.", "Energies are from the Fermi level, and states are counted down to −17 eV. A shell may have gaps between its marks, so its centre is a mean and needn't be a level. Weight in a distant band can pull a mark far out, and the centre too.", "Densities of states are of both spins, and are converged to about 5%, except beside narrow peaks and in dips. Those at the Fermi level are averaged over about 0.1 eV, so beside a steep edge they take in its tail.", "The rest of the states lies in shells that aren't named, such as most elements' outer s, or in no orbital, as between the atoms. Most metals' empty p shells aren't projected on, so their neighbours' counts and shares take in part of that weight."], "structure": {"cell": {"a": 3.599, "c": 7.397}, "sites": [["Zn", "4e", 0, 0, 0.3342], ["Ga", "2a", 0, 0, 0]], "relaxed_in": "r²SCAN", "starting_structure": "a calculated one, made by putting other elements into a structure from the Materials Project or the Crystallography Open Database and relaxing it with the learned potential PET-OMat"}, "values": {"filled_shells": {"Zn 3d": {"electrons_per_atom": 10.0, "centre_eV": -7.93, "lower_mark_eV": -8.4, "upper_mark_eV": -7.5}, "Ga 4s": {"electrons_per_atom": 1.6, "centre_eV": -6.63, "lower_mark_eV": -9.9, "upper_mark_eV": -2.3}, "Ga 4p": {"electrons_per_atom": 3.2, "centre_eV": -3.68, "lower_mark_eV": -8.3, "upper_mark_eV": -0.7}}, "states_at_the_fermi_level_per_eV_per_atom": 0.22, "mean_states_per_eV_per_atom_in_ranges_from_the_fermi_level": {"−1.5 to 0 eV": 0.26, "−0.3 to 0 eV": 0.22, "0 to 0.3 eV": 0.23, "0 to 1.5 eV": 0.3}, "shares_at_the_fermi_level_percent": {"Ga 4p": 58, "Ga 4s": 6, "Zn 3d": 2, "the rest": 33}, "states_at_the_fermi_level_per_eV_per_atom_of_its_element": {"Zn 3d": 0.007, "Ga 4s": 0.041, "Ga 4p": 0.39}}, "ground_state": {"method": "r²SCAN", "program": "our DFT code", "energy_above_hull_meV_per_atom": 59, "magnetic_order": "none"}, "notes_on_the_results": {"notes": ["Within 1.5 eV of the Fermi level the density of states, per eV and atom and averaged over about 0.1 eV, is highest (0.41) at the upper end of that range. Within 1.5 eV of the Fermi level it is lowest (0.22) at the Fermi level."]}, "run_times": {"this_property": ["Our DFT code, r²SCAN single point with density of states (3 atoms, 11×11×11 k-mesh, 20×20×20 k-mesh for the density of states): 14 s on 4 vCPUs (AMD EPYC)."]}}